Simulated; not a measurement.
{"material": "amorphous Ge₀.₉Al₀.₁O₁.₆₇N₀.₁₉ on Si", "family": "amorphous insulators on silicon, germanium and other cubic channels", "design": {"channel": "Si", "host": "Ge", "guest": "Al", "share": 0.1, "nitrogen": 0.1}, "what": "one periodic stack of amorphous Ge₀.₉Al₀.₁O₁.₆₇N₀.₁₉ and Si(001), with two interfaces", "formula": "Al4Ge40N10O87Si88", "method": "A stack is periodic, with two abrupt interfaces on Si(001), and has no native oxide, interlayer, hydrogen or fixed charge. The insulator has just enough extra anions to take the electrons of the faces' cut bonds. The insulator was melted and quenched between the faces by the learned potential PET-MAD, with every mass set to 25 u, under restraints that keep the channel whole, its back bonds free of anions, the anions apart and the film unpolarised. Then r²SCAN relaxed it for up to about eight steps at one k-point, with the channel's inner planes held, and lined up the two sides by the potentials at their atoms. The insulator's edges are medians over 6 cells of the glass alone, which PET-MAD quenched and r²SCAN relaxed. They are from PBE0 with 1/ε∞ of exact exchange, in one snapshot of PET-MAD's zero-point and 300 K vibrations. The channel's edges are HSE06's at r²SCAN's lattice, with the valence edge raised as spin–orbit coupling raises r²SCAN's. The code is our DFT code, but for the channel's lattice and spin–orbit shift and the glass's ε∞, which are VASP's.", "check_against_measurements": {"summary": "This method failed its check, against internal photoemission from one group on 12 channels and photoemission from seven groups on silicon. Between channels, a change in the insulator's conduction edge over the channel's valence edge was 0.68 eV off (root mean square), where 0.5 was allowed and predicting no change gives 0.70. A change of insulator was 0.69 eV off for electrons, against 0.64, and 0.87 for holes, against 0.92. Without silica, both were about twice as far off as predicting no change. Against internal photoemission, the conduction edges of insulators other than silica lay 0.5 eV too low on silicon, on average, and 0.5 eV too high on germanium. Barriers for holes were 0.7 eV too high on average, and Al₂O₃'s and HfO₂'s on silicon 0.9 to 2.3 eV too high. Nine of the alloy channels weren't compared, SiGe among them. The channel's gap, which the barrier for electrons subtracts, is unchecked, as are the density, the permittivity and the bonds.", "properties": {}}, "caveats": ["The potential feels no long-range field, and it sets where the ions near the interface end up, and so the interface's dipole. Melting eight pairs again in r²SCAN moved their mean barriers by up to 0.7 eV, and the standard errors leave that out.", "A stack has a gap if r²SCAN gives it over 0.3 eV at its one k-point. The others are averaged in, and the mean is unsound if they are the majority.", "By our own rule, a cell is partly crystallised if its cations' strongest Bragg peak is over half a perfect crystal's. Glassy ones have 0.15 to 0.4 of it, and some lie between.", "The hybrid's gaps of these glasses can miss those of real films by about 2 eV either way. Silica's is 9.9 eV against a measured 8.9 (Afanas'ev and Stesmans, 2000)."], "this_stack": {"electron_barrier_ev": null, "hole_barrier_ev": null, "r2scan_gap_at_one_k_point_ev": 0.07}, "mean_of_all_stacks": {"electron_barrier_ev": null, "hole_barrier_ev": null, "percent_with_a_gap": 10.0}, "partly_crystallised": false, "strongest_bragg_peak_of_the_cations": 0.18, "mean_atom_of_the_channel_faces": {"bonds_to_insulator_anions": 2.0, "bonds_to_insulator_cations": 0.0, "bonds_along_the_face": 0.0, "share_with_under_four_bonds": 0.0}, "largest_force_left_ev_angstrom": 0.07, "quench_ps": 14.7, "structure_from_learned_potential": {"lattice_angstrom": [[10.88, 0.0, 0.0], [0.0, 10.88, 0.0], [0.0, 0.0, 33.13]], "sites_fractional": [["Si", 0.971, 0.9693, 0.409], ["Si", 0.2669, 0.2748, 0.4168], ["Si", 0.9999, 0.5035, 0.4164], ["Si", 0.2979, 0.7916, 0.4118], ["Si", 0.499, 0.9993, 0.4006], ["Si", 0.6939, 0.1983, 0.4194], ["Si", 0.4847, 0.4768, 0.4139], ["Si", 0.7592, 0.7696, 0.4086], ["Si", 0.1239, 0.3794, 0.3727], ["Si", 0.3623, 0.1321, 0.3688], ["Si", 0.1291, 0.8716, 0.3708], ["Si", 0.3813, 0.6263, 0.3714], ["Si", 0.6254, 0.3642, 0.3728], ["Si", 0.864, 0.1263, 0.3735], ["Si", 0.6286, 0.8729, 0.3631], ["Si", 0.8751, 0.6221, 0.3711], ["Si", 0.9978, 0.2496, 0.3319], ["Si", 0.2448, 0.0003, 0.3284], ["Si", 0.0012, 0.7465, 0.3295], ["Si", 0.25, 0.5021, 0.3302], ["Si", 0.4978, 0.2508, 0.329], ["Si", 0.754, 0.0046, 0.3272], ["Si", 0.4994, 0.7454, 0.327], ["Si", 0.7482, 0.4954, 0.3308], ["Si", 0.125, 0.125, 0.2873], ["Si", 0.375, 0.375, 0.2873], ["Si", 0.125, 0.625, 0.2873], ["Si", 0.375, 0.875, 0.2873], ["Si", 0.625, 0.125, 0.2873], ["Si", 0.875, 0.375, 0.2873], ["Si", 0.625, 0.625, 0.2873], ["Si", 0.875, 0.875, 0.2873], ["Si", 0.0, 0.0, 0.2463], ["Si", 0.25, 0.25, 0.2463], ["Si", 0.0, 0.5, 0.2463], ["Si", 0.25, 0.75, 0.2463], ["Si", 0.5, 0.0, 0.2463], ["Si", 0.75, 0.25, 0.2463], ["Si", 0.5, 0.5, 0.2463], ["Si", 0.75, 0.75, 0.2463], ["Si", 0.125, 0.375, 0.2052], ["Si", 0.375, 0.125, 0.2052], ["Si", 0.125, 0.875, 0.2052], ["Si", 0.375, 0.625, 0.2052], ["Si", 0.625, 0.375, 0.2052], ["Si", 0.875, 0.125, 0.2052], ["Si", 0.625, 0.875, 0.2052], ["Si", 0.875, 0.625, 0.2052], ["Si", 0.0, 0.25, 0.1642], ["Si", 0.25, 0.0, 0.1642], ["Si", 0.0, 0.75, 0.1642], ["Si", 0.25, 0.5, 0.1642], ["Si", 0.5, 0.25, 0.1642], ["Si", 0.75, 0.0, 0.1642], ["Si", 0.5, 0.75, 0.1642], ["Si", 0.75, 0.5, 0.1642], ["Si", 0.125, 0.125, 0.1231], ["Si", 0.375, 0.375, 0.1231], ["Si", 0.125, 0.625, 0.1231], ["Si", 0.375, 0.875, 0.1231], ["Si", 0.625, 0.125, 0.1231], ["Si", 0.875, 0.375, 0.1231], ["Si", 0.625, 0.625, 0.1231], ["Si", 0.875, 0.875, 0.1231], ["Si", 0.0039, 0.998, 0.0824], ["Si", 0.2432, 0.2591, 0.0819], ["Si", 0.9996, 0.5, 0.0811], ["Si", 0.2525, 0.7513, 0.0813], ["Si", 0.5007, 0.0008, 0.0818], ["Si", 0.7508, 0.2498, 0.08], ["Si", 0.5034, 0.4984, 0.0819], ["Si", 0.7505, 0.7502, 0.0837], ["Si", 0.1227, 0.3849, 0.0363], ["Si", 0.3734, 0.133, 0.0447], ["Si", 0.1323, 0.8795, 0.0399], ["Si", 0.3863, 0.6323, 0.0416], ["Si", 0.6268, 0.3768, 0.038], ["Si", 0.882, 0.1224, 0.0411], ["Si", 0.6337, 0.8784, 0.0427], ["Si", 0.8751, 0.6289, 0.0422], ["Si", 0.0175, 0.229, 0.9971], ["Si", 0.2357, 0.0351, 0.0012], ["Si", 0.99, 0.766, 0.0011], ["Si", 0.2806, 0.4971, 0.9988], ["Si", 0.472, 0.2707, 0.0009], ["Si", 0.7836, 0.9716, 0.0], ["Si", 0.5299, 0.7413, 0.9998], ["Si", 0.7314, 0.5302, 0.9994], ["N", 0.537, 0.4532, 0.9268], ["O", 0.0425, 0.4767, 0.9219], ["O", 0.6807, 0.2876, 0.6353], ["O", 0.5235, 0.9985, 0.903], ["Al", 0.8218, 0.5722, 0.5419], ["O", 0.8035, 0.1369, 0.577], ["O", 0.3207, 0.9976, 0.964], ["Ge", 0.0769, 0.9806, 0.4994], ["O", 0.1071, 0.3389, 0.6753], ["O", 0.5767, 0.0085, 0.724], ["O", 0.3812, 0.5711, 0.7874], ["O", 0.976, 0.5648, 0.7164], ["Al", 0.634, 0.6218, 0.4838], ["O", 0.3469, 0.0588, 0.588], ["O", 0.1132, 0.7985, 0.5878], ["Ge", 0.6321, 0.7874, 0.5507], ["Ge", 0.0888, 0.1863, 0.8301], ["O", 0.7425, 0.5081, 0.5828], ["O", 0.7464, 0.7613, 0.8167], ["O", 0.4653, 0.2428, 0.8709], ["O", 0.7486, 0.51, 0.4975], ["Ge", 0.2899, 0.6595, 0.6886], ["Ge", 0.3253, 0.3016, 0.8567], ["O", 0.2953, 0.265, 0.5426], ["O", 0.5357, 0.7778, 0.7744], ["Ge", 0.0804, 0.7202, 0.5438], ["Ge", 0.548, 0.2961, 0.9138], ["O", 0.6683, 0.7668, 0.6025], ["Ge", 0.2928, 0.4473, 0.7713], ["Ge", 0.522, 0.8581, 0.7258], ["O", 0.0092, 0.9548, 0.7189], ["Ge", 0.9949, 0.2811, 0.6437], ["Ge", 0.2644, 0.3617, 0.6757], ["O", 0.8869, 0.3418, 0.5277], ["O", 0.8174, 0.3516, 0.7263], ["O", 0.5385, 0.2148, 0.5715], ["O", 0.7462, 0.5547, 0.6707], ["O", 0.3802, 0.3712, 0.4221], ["O", 0.8256, 0.783, 0.7328], ["Ge", 0.9321, 0.2133, 0.5539], ["Ge", 0.273, 0.1855, 0.752], ["Ge", 0.6035, 0.8453, 0.8295], ["O", 0.4009, 0.544, 0.5754], ["Al", 0.3801, 0.6851, 0.5515], ["Ge", 0.4719, 0.9582, 0.5839], ["Ge", 0.6908, 0.3821, 0.7588], ["O", 0.759, 0.4288, 0.8043], ["N", 0.5914, 0.0891, 0.4262], ["N", 0.6985, 0.0268, 0.9653], ["O", 0.9786, 0.601, 0.5465], ["Al", 0.8211, 0.3738, 0.4807], ["O", 0.0803, 0.5922, 0.445], ["Ge", 0.5851, 0.603, 0.693], ["Ge", 0.8476, 0.3321, 0.8356], ["O", 0.8926, 0.9559, 0.7953], ["Ge", 0.5554, 0.0986, 0.7691], ["N", 0.3589, 0.3171, 0.6293], ["N", 0.5935, 0.7754, 0.6838], ["O", 0.9961, 0.7061, 0.7901], ["O", 0.5294, 0.5309, 0.4559], ["O", 0.0062, 0.3261, 0.828], ["O", 0.2107, 0.1933, 0.864], ["O", 0.4152, 0.6539, 0.8819], ["O", 0.2001, 0.6706, 0.7336], ["Ge", 0.3957, 0.482, 0.6219], ["Ge", 0.234, 0.5827, 0.471], ["O", 0.3661, 0.3752, 0.9958], ["O", 0.8913, 0.4069, 0.6477], ["O", 0.5235, 0.6899, 0.5226], ["O", 0.6261, 0.0083, 0.8055], ["N", 0.5881, 0.0127, 0.6231], ["Ge", 0.2917, 0.7449, 0.8667], ["O", 0.7533, 0.7173, 0.5265], ["Ge", 0.8634, 0.8013, 0.7849], ["O", 0.2903, 0.437, 0.8811], ["O", 0.8271, 0.3947, 0.8837], ["O", 0.2376, 0.0169, 0.5003], ["Ge", 0.0833, 0.0607, 0.6878], ["O", 0.3257, 0.3256, 0.8041], ["Ge", 0.4135, 0.9196, 0.9296], ["O", 0.051, 0.7024, 0.9621], ["N", 0.3118, 0.3394, 0.7284], ["O", 0.7662, 0.9786, 0.8768], ["Ge", 0.6644, 0.8719, 0.6433], ["Ge", 0.6739, 0.0528, 0.9144], ["Ge", 0.3726, 0.7293, 0.7746], ["O", 0.0246, 0.8354, 0.511], ["O", 0.9182, 0.4078, 0.4408], ["N", 0.2755, 0.5629, 0.9518], ["O", 0.549, 0.5088, 0.6455], ["O", 0.7356, 0.255, 0.4616], ["O", 0.2686, 0.7835, 0.6568], ["Ge", 0.3968, 0.5204, 0.9121], ["Ge", 0.7062, 0.4463, 0.6277], ["O", 0.8673, 0.8674, 0.421], ["Ge", 0.9079, 0.8538, 0.6942], ["O", 0.2296, 0.6715, 0.5288], ["O", 0.9462, 0.2695, 0.9559], ["O", 0.6843, 0.7216, 0.4462], ["O", 0.1356, 0.4812, 0.7804], ["Ge", 0.2061, 0.1756, 0.5101], ["O", 0.3936, 0.1004, 0.773], ["O", 0.1388, 0.1561, 0.7805], ["O", 0.5784, 0.9381, 0.5426], ["O", 0.3023, 0.8796, 0.8947], ["O", 0.12, 0.9892, 0.6418], ["O", 0.4722, 0.7977, 0.959], ["O", 0.6243, 0.5142, 0.737], ["O", 0.7869, 0.189, 0.8222], ["O", 0.401, 0.8984, 0.4198], ["O", 0.0287, 0.2656, 0.5937], ["O", 0.4959, 0.2104, 0.9576], ["Ge", 0.6607, 0.1585, 0.6018], ["O", 0.6342, 0.6389, 0.9879], ["O", 0.4086, 0.8111, 0.5837], ["O", 0.4307, 0.6196, 0.7115], ["O", 0.2137, 0.2442, 0.4615], ["O", 0.8896, 0.8695, 0.9879], ["O", 0.9572, 0.1529, 0.6721], ["O", 0.9952, 0.0816, 0.8551], ["O", 0.6834, 0.2124, 0.9047], ["Ge", 0.1315, 0.607, 0.9282], ["O", 0.263, 0.7428, 0.4556], ["Ge", 0.9044, 0.4027, 0.929], ["N", 0.0474, 0.1264, 0.5262], ["O", 0.5966, 0.2533, 0.7601], ["Ge", 0.8468, 0.0453, 0.8366], ["Ge", 0.8669, 0.4718, 0.6965], ["Ge", 0.1257, 0.8301, 0.6379], ["O", 0.2896, 0.7873, 0.8157], ["O", 0.0061, 0.7588, 0.6652], ["O", 0.1501, 0.6801, 0.8818], ["O", 0.1274, 0.1304, 0.9864], ["O", 0.8095, 0.922, 0.6592], ["O", 0.8072, 0.4835, 0.9608], ["Ge", 0.0682, 0.6067, 0.7572], ["N", 0.2748, 0.5228, 0.6578], ["Ge", 0.3803, 0.2169, 0.5855], ["O", 0.2229, 0.1186, 0.7049], ["O", 0.0308, 0.0182, 0.4503], ["O", 0.3592, 0.8374, 0.7329]]}, "structure_after_r2scan": {"lattice_angstrom": [[10.88, 0.0, 0.0], [0.0, 10.88, 0.0], [0.0, 0.0, 33.13]], "sites_fractional": [["Si", 0.9701, 0.9681, 0.4086], ["Si", 0.2676, 0.272, 0.4165], ["Si", 0.9989, 0.5004, 0.417], ["Si", 0.2941, 0.7924, 0.4112], ["Si", 0.4976, 0.995, 0.4002], ["Si", 0.6955, 0.1993, 0.4184], ["Si", 0.4841, 0.4735, 0.4142], ["Si", 0.7584, 0.7678, 0.4089], ["Si", 0.1248, 0.3781, 0.3729], ["Si", 0.3607, 0.1315, 0.3685], ["Si", 0.1281, 0.8722, 0.3699], ["Si", 0.3797, 0.6244, 0.372], ["Si", 0.6244, 0.3654, 0.3717], ["Si", 0.8652, 0.1258, 0.3727], ["Si", 0.6287, 0.8686, 0.3628], ["Si", 0.8751, 0.6208, 0.3715], ["Si", 0.9982, 0.2499, 0.3316], ["Si", 0.245, 0.0, 0.328], ["Si", 0.0001, 0.7456, 0.3295], ["Si", 0.25, 0.501, 0.3303], ["Si", 0.4971, 0.2493, 0.3291], ["Si", 0.7525, 0.0034, 0.3275], ["Si", 0.4976, 0.7434, 0.3272], ["Si", 0.7488, 0.4959, 0.3305], ["Si", 0.125, 0.125, 0.2873], ["Si", 0.375, 0.375, 0.2873], ["Si", 0.125, 0.625, 0.2873], ["Si", 0.375, 0.875, 0.2873], ["Si", 0.625, 0.125, 0.2873], ["Si", 0.875, 0.375, 0.2873], ["Si", 0.625, 0.625, 0.2873], ["Si", 0.875, 0.875, 0.2873], ["Si", 0.0, 0.0, 0.2463], ["Si", 0.25, 0.25, 0.2463], ["Si", 0.0, 0.5, 0.2463], ["Si", 0.25, 0.75, 0.2463], ["Si", 0.5, 0.0, 0.2463], ["Si", 0.75, 0.25, 0.2463], ["Si", 0.5, 0.5, 0.2463], ["Si", 0.75, 0.75, 0.2463], ["Si", 0.125, 0.375, 0.2052], ["Si", 0.375, 0.125, 0.2052], ["Si", 0.125, 0.875, 0.2052], ["Si", 0.375, 0.625, 0.2052], ["Si", 0.625, 0.375, 0.2052], ["Si", 0.875, 0.125, 0.2052], ["Si", 0.625, 0.875, 0.2052], ["Si", 0.875, 0.625, 0.2052], ["Si", 0.0, 0.25, 0.1642], ["Si", 0.25, 0.0, 0.1642], ["Si", 0.0, 0.75, 0.1642], ["Si", 0.25, 0.5, 0.1642], ["Si", 0.5, 0.25, 0.1642], ["Si", 0.75, 0.0, 0.1642], ["Si", 0.5, 0.75, 0.1642], ["Si", 0.75, 0.5, 0.1642], ["Si", 0.125, 0.125, 0.1231], ["Si", 0.375, 0.375, 0.1231], ["Si", 0.125, 0.625, 0.1231], ["Si", 0.375, 0.875, 0.1231], ["Si", 0.625, 0.125, 0.1231], ["Si", 0.875, 0.375, 0.1231], ["Si", 0.625, 0.625, 0.1231], ["Si", 0.875, 0.875, 0.1231], ["Si", 0.0035, 0.9964, 0.0821], ["Si", 0.2431, 0.258, 0.082], ["Si", 0.9988, 0.4996, 0.0811], ["Si", 0.2524, 0.7505, 0.0812], ["Si", 0.5005, 0.0008, 0.0818], ["Si", 0.7501, 0.2492, 0.0803], ["Si", 0.5034, 0.4979, 0.082], ["Si", 0.7502, 0.7514, 0.0829], ["Si", 0.1208, 0.3823, 0.0365], ["Si", 0.3714, 0.1298, 0.0447], ["Si", 0.131, 0.8767, 0.0395], ["Si", 0.3817, 0.6274, 0.0416], ["Si", 0.6261, 0.3752, 0.0384], ["Si", 0.8793, 0.1211, 0.0413], ["Si", 0.6287, 0.8768, 0.0415], ["Si", 0.8726, 0.6261, 0.0422], ["Si", 0.0157, 0.2269, 0.9974], ["Si", 0.233, 0.033, 0.0013], ["Si", 0.988, 0.7615, 0.0017], ["Si", 0.2787, 0.4901, 0.9983], ["Si", 0.4722, 0.2673, 0.0022], ["Si", 0.7842, 0.9689, 0.9988], ["Si", 0.5244, 0.7346, 0.0], ["Si", 0.7287, 0.5277, 0.9996], ["N", 0.5287, 0.4429, 0.921], ["O", 0.0296, 0.477, 0.9171], ["O", 0.6754, 0.2781, 0.6333], ["O", 0.5222, 0.9787, 0.9041], ["Al", 0.8222, 0.5675, 0.5423], ["O", 0.7955, 0.1253, 0.5744], ["O", 0.3135, 0.9963, 0.9627], ["Ge", 0.0765, 0.9731, 0.4983], ["O", 0.1046, 0.3229, 0.6742], ["O", 0.5636, 0.9999, 0.7218], ["O", 0.3798, 0.5621, 0.7849], ["O", 0.9784, 0.5499, 0.7148], ["Al", 0.6375, 0.6165, 0.4836], ["O", 0.3418, 0.0483, 0.5864], ["O", 0.1097, 0.8069, 0.5839], ["Ge", 0.6298, 0.7799, 0.5504], ["Ge", 0.0626, 0.1927, 0.8259], ["O", 0.7448, 0.4995, 0.583], ["O", 0.7386, 0.7488, 0.8139], ["O", 0.4235, 0.2187, 0.8778], ["O", 0.7519, 0.505, 0.4977], ["Ge", 0.2802, 0.6471, 0.6865], ["Ge", 0.3032, 0.2993, 0.8572], ["O", 0.2903, 0.2576, 0.5423], ["O", 0.5261, 0.7689, 0.7724], ["Ge", 0.0802, 0.7155, 0.5421], ["Ge", 0.5295, 0.2829, 0.9131], ["O", 0.6649, 0.7582, 0.6021], ["Ge", 0.2901, 0.4366, 0.7714], ["Ge", 0.5108, 0.8491, 0.7239], ["O", 0.0079, 0.9331, 0.7178], ["Ge", 0.9866, 0.2657, 0.6452], ["Ge", 0.2609, 0.3495, 0.6749], ["O", 0.8891, 0.3316, 0.5269], ["O", 0.8096, 0.3484, 0.7305], ["O", 0.5331, 0.2045, 0.5696], ["O", 0.7416, 0.5459, 0.6709], ["O", 0.3834, 0.3647, 0.4225], ["O", 0.822, 0.7645, 0.7301], ["Ge", 0.9274, 0.2014, 0.5533], ["Ge", 0.266, 0.1773, 0.7523], ["Ge", 0.596, 0.8319, 0.8273], ["O", 0.3979, 0.5327, 0.5743], ["Al", 0.3798, 0.6739, 0.5506], ["Ge", 0.4668, 0.948, 0.5826], ["Ge", 0.6727, 0.3741, 0.7589], ["O", 0.7213, 0.4211, 0.8067], ["N", 0.5935, 0.0889, 0.4221], ["N", 0.7111, 0.0334, 0.9624], ["O", 0.9785, 0.5972, 0.5476], ["Al", 0.8218, 0.3684, 0.4806], ["O", 0.074, 0.5879, 0.4477], ["Ge", 0.5784, 0.595, 0.691], ["Ge", 0.8197, 0.3247, 0.835], ["O", 0.8758, 0.9482, 0.7906], ["Ge", 0.5455, 0.0888, 0.7672], ["N", 0.3566, 0.3056, 0.6286], ["N", 0.5875, 0.7675, 0.6827], ["O", 0.9892, 0.698, 0.7885], ["O", 0.5348, 0.5254, 0.4556], ["O", 0.9729, 0.3264, 0.8191], ["O", 0.1717, 0.2127, 0.8635], ["O", 0.4093, 0.6557, 0.8829], ["O", 0.1947, 0.6586, 0.7324], ["Ge", 0.3917, 0.4705, 0.6208], ["Ge", 0.2333, 0.5854, 0.4682], ["O", 0.3672, 0.371, 0.9942], ["O", 0.8822, 0.3911, 0.6504], ["O", 0.5238, 0.6803, 0.5223], ["O", 0.6198, 0.9971, 0.8028], ["N", 0.5833, 0.003, 0.6215], ["Ge", 0.2833, 0.7412, 0.8664], ["O", 0.7529, 0.7119, 0.5267], ["Ge", 0.8554, 0.7911, 0.7823], ["O", 0.2827, 0.4465, 0.8751], ["O", 0.8161, 0.3785, 0.8844], ["O", 0.2367, 0.0112, 0.4989], ["Ge", 0.0792, 0.0472, 0.6892], ["O", 0.3243, 0.3141, 0.8041], ["Ge", 0.4037, 0.9108, 0.9298], ["O", 0.0465, 0.6953, 0.9627], ["N", 0.3036, 0.3296, 0.7282], ["O", 0.7559, 0.9692, 0.8734], ["Ge", 0.6591, 0.8641, 0.6427], ["Ge", 0.6684, 0.0445, 0.9118], ["Ge", 0.3627, 0.7201, 0.7732], ["O", 0.0253, 0.8257, 0.5075], ["O", 0.9153, 0.4024, 0.4397], ["N", 0.2676, 0.551, 0.9504], ["O", 0.5461, 0.4998, 0.6437], ["O", 0.7319, 0.2531, 0.4614], ["O", 0.2601, 0.7691, 0.6538], ["Ge", 0.3891, 0.5156, 0.9099], ["Ge", 0.7059, 0.4365, 0.6276], ["O", 0.8647, 0.8684, 0.4202], ["Ge", 0.9039, 0.8379, 0.6919], ["O", 0.2286, 0.6619, 0.5275], ["O", 0.9446, 0.2684, 0.9563], ["O", 0.6851, 0.7209, 0.4469], ["O", 0.1345, 0.4743, 0.7817], ["Ge", 0.2025, 0.169, 0.5091], ["O", 0.3844, 0.0883, 0.7731], ["O", 0.1271, 0.1568, 0.7787], ["O", 0.5738, 0.9292, 0.5413], ["O", 0.2952, 0.8788, 0.8929], ["O", 0.1169, 0.9817, 0.6421], ["O", 0.4586, 0.7893, 0.9602], ["O", 0.6114, 0.5045, 0.7348], ["O", 0.7619, 0.1828, 0.8184], ["O", 0.4004, 0.8959, 0.4199], ["O", 0.0169, 0.2518, 0.5949], ["O", 0.5008, 0.2025, 0.9597], ["Ge", 0.6546, 0.1485, 0.6003], ["O", 0.6291, 0.6341, 0.9871], ["O", 0.4046, 0.8004, 0.5827], ["O", 0.4234, 0.613, 0.7082], ["O", 0.2112, 0.2406, 0.4609], ["O", 0.8873, 0.8648, 0.9881], ["O", 0.951, 0.1392, 0.6749], ["O", 0.9721, 0.0825, 0.8493], ["O", 0.6613, 0.2004, 0.898], ["Ge", 0.1241, 0.6009, 0.9278], ["O", 0.2509, 0.7481, 0.4549], ["Ge", 0.8973, 0.3982, 0.9286], ["N", 0.0456, 0.1163, 0.5261], ["O", 0.5819, 0.2427, 0.7551], ["Ge", 0.825, 0.0389, 0.8314], ["Ge", 0.8591, 0.4624, 0.6984], ["Ge", 0.1199, 0.8237, 0.6351], ["O", 0.2798, 0.7759, 0.8145], ["O", 0.9992, 0.747, 0.6605], ["O", 0.1422, 0.6791, 0.8821], ["O", 0.1249, 0.1285, 0.9866], ["O", 0.805, 0.9123, 0.6583], ["O", 0.7992, 0.4797, 0.9599], ["Ge", 0.0637, 0.5955, 0.7572], ["N", 0.2685, 0.5095, 0.6561], ["Ge", 0.3759, 0.2063, 0.5846], ["O", 0.219, 0.1047, 0.7059], ["O", 0.0293, 0.0172, 0.4498], ["O", 0.3487, 0.8283, 0.7314]]}, "definitions": "The barrier for holes is the channel's valence edge less the insulator's, and that for electrons is the insulator's conduction edge less the channel's. By our own rule, the glass's valence edge passes over one filled level for every 20 anions, which in oxides usually puts it 0.2 to 0.7 eV under the highest, and with nitrogen can put it further. Its conduction edge passes over up to as many empty levels that are spread over fewer than ten atoms.", "notes_on_the_results": {"why_null": "Most of this design's stacks have no gap, so charge can cross their interfaces and pin the line-up. The mean barriers are left null, as are those of each stack with no gap."}, "run_times": ["r²SCAN and HSE06 on the channel's crystal in our DFT code (8 atoms): 26 s on 16 vCPUs (Intel Xeon).", "melt, quench and vibrations of the glass with PET-MAD, 6 runs (117 atoms): 1,802 to 2,969 s each on 4 vCPUs (AMD EPYC, Intel Xeon).", "r²SCAN relaxation of the glass in our DFT code, 6 runs (117 atoms): 127 to 879 s each on 16 vCPUs (AMD EPYC, Intel Xeon).", "levels of the glass in our DFT code, once with HSE06 and twice with dielectric-dependent PBE0, 6 runs (117 atoms): 381 to 1,161 s each on 16 vCPUs (AMD EPYC, Intel Xeon).", "melt and quench of the insulator on the channel with PET-MAD, 10 runs (229 atoms): 546 to 2,068 s each on 16 vCPUs (AMD EPYC, Intel Xeon).", "r²SCAN relaxation of the stack in our DFT code, 10 runs (229 atoms): 94 to 533 s each on 16 vCPUs (AMD EPYC, Intel Xeon)."]}